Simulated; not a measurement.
{"formula": "YRh2B", "space_group": "Cmcm", "property": "relaxed structure and formation energy", "method": {"name": "r²SCAN", "program": "dft", "known_error": "On alloys and other crystals with few anions or none in our tests, it missed measured formation enthalpies by 0.05 eV per atom and volumes by 1.5% on average. Its competing phases and elements may have used any of our builds. Put on one zero, their energies agreed within 0.13 meV per atom in nine of ten, but about one magnetic run in fifty ended in another state."}, "notes": ["A learned potential took the relaxation's first steps, and DFT finished it. No distortion of lower symmetry was looked for, except any that an order of spins or orbitals brings, so the crystal may be unstable against one.", "The hull is built from a list of measured and predicted phases of these elements, in the same method. Most of those were relaxed by a learned potential and then loosely by DFT, which in a few left the potential's cell as it was.", "In our tests the cohesive energies of 22 transition metals missed by 0.4 eV per atom on average, and a compound carries its elements' errors in proportion.", "The states at the Fermi level are averaged over about 0.1 eV.", "A label such as Rh1 counts that element's sites, in the structure's order.", "The formation energy is relative to hcp Y (ferromagnetic in r²SCAN, unlike the real metal; the moments lower that metal by about 40 meV per Y atom), fcc Rh and α-rhombohedral B.", "Our list of phases has no other structure of this formula, so none was compared."], "caution": "Some of these results are doubtful; see the notes after them.", "values": {"formation_energy_eV_per_atom": -0.821, "energy_above_hull_meV_per_atom": 0, "cohesive_energy_eV_per_atom": 6.12, "band_gap_eV": 0.0, "states_at_fermi_level_per_eV_per_atom": 0.28, "unenhanced_sommerfeld_coefficient_mJ_per_K2_per_mol_of_atoms": 0.66, "density_g_per_cm3": 8.35, "volume_Å3_per_atom": 15.19, "magnetic_order": "none", "dimensions_of_bonding": 3, "is_polar": false, "nearest_neighbours_Å": {"Rh–B": 2.07, "Y–Rh": 2.87}, "neighbours": {"Y": "10 Rh at 2.87 to 3.18 Å and 4 B at 3.13 Å [1 more B at 3.23 Å]", "Rh1": "1 B at 2.07 Å, 2 Rh at 2.70 Å and 6 Y (4 at 2.87 and 2 at 3.18 Å)", "Rh2": "4 B (2 at 2.17 and 2 at 2.18 Å), 4 Rh at 2.79 Å and 4 Y (2 at 3.04 and 2 at 3.05 Å)", "B": "5 Rh (1 at 2.07, 2 at 2.17 and 2 at 2.18 Å) and 4 Y at 3.13 Å"}, "shortest_distances_of_other_pairs_Å": {"Y–Y": 3.73}, "lowest_mixture_of_other_formulas": [{"formula": "YRh3B", "space_group": "Pm-3m", "share_of_atoms": 0.625, "formation_energy_eV_per_atom": -0.828, "structure_is_from": "the Materials Project"}, {"formula": "YRhB2", "space_group": "Pnma", "share_of_atoms": 0.25, "formation_energy_eV_per_atom": -0.776, "structure_is_from": "our own calculations"}, {"formula": "YRh", "space_group": "Pm-3m", "share_of_atoms": 0.125, "formation_energy_eV_per_atom": -0.874, "structure_is_from": "the Materials Project"}], "energy_above_that_mixture_meV_per_atom": 0}, "structure": {"cell": {"a": 3.93, "b": 15.619, "c": 3.961}, "sites": [["Y", "4c", 0, 0.1013, 0.25], ["Rh", "4c", 0, 0.4412, 0.25], ["Rh", "4c", 0, 0.7498, 0.25], ["B", "4c", 0, 0.3084, 0.25]], "relaxed_in": "r²SCAN", "before_relaxation": {"source": "a guess, made by putting other elements into another crystal's structure, and relaxing or resizing it with learned potentials", "space_group": "Cmcm", "cell": {"a": 3.908, "b": 15.775, "c": 3.945}, "sites": [["Y", "4c", 0, 0.101, 0.25], ["Rh", "4c", 0, 0.4427, 0.25], ["Rh", "4c", 0, 0.7488, 0.25], ["B", "4c", 0, 0.3102, 0.25]]}}, "notes_on_the_results": {"notes": ["In a separate calculation of its elastic constants at 0 K, a strain lowered the structure's energy, so it came out mechanically unstable. These values are for it undistorted.", "The relaxed crystal is itself among the listed phases, one built by analogy with a form of CeRh₂Si.", "No lower state came from starting with parallel spins.", "Its electrons could fill whole bands, but these overlap the next by at least 0.86 eV."]}, "run_times": {"relaxation_and_ground_state": ["The learned potential PET-MAD, first guess at the structure, which DFT may not use (8 atoms): 20 s on 4 vCPUs (AMD EPYC).", "r²SCAN single point, 5 runs (8 atoms): from 8 s (270 k-points, light settings) to 17 s (800 k-points) on 4 vCPUs (AMD EPYC), summing to 63 s.", "r²SCAN relaxation, 2 runs (8 atoms): 8 s (320 k-points, 6 steps) and 12 s (800 k-points, 4 steps) on 16 vCPUs (AMD EPYC).", "r²SCAN single point with band energies (8 atoms, 384 k-points, bands at 351 k-points): 10 s on 16 vCPUs (AMD EPYC).", "Together these used 14 vCPU-minutes."]}}